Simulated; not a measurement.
{"formula": "HfGa3", "space_group": "I4/mmm", "property": "Bader charges", "method": {"name": "r²SCAN, with Bader's analysis of the density", "program": "our DFT code", "known_error": "In our tests on over 100 crystals, our DFT code's and VASP's mean charges of an element differed by 0.01 e in the median, and by about 0.3 e at most, in perchlorates, where our DFT code's match a calculation with all the electrons."}, "notes": ["Sites are numbered by element in the order of the structure's list, and are given only where an element's atoms differ by 0.05 e or more.", "A Bader charge is not an oxidation state: in a salt it's usually smaller, and in an alloy it also counts how the atoms share the space.", "Our own script averages the atoms' charges, and gives any maximum of the density on a bond between two like atoms of a non-metal or metalloid to those atoms.", "Electrons between the atoms, as in an electride, count as an atom's unless the density has a maximum there.", "The values leave out spin–orbit coupling."], "values": {"mean_charges_e": {"Hf": 1.29, "Ga": -0.43}, "charges_of_unlike_sites_e": {"Ga1": -0.54, "Ga2": -0.38}, "mean_basin_volumes_Å3": {"Hf": 14.9, "Ga": 17.4}}, "structure": {"cell": {"a": 3.858, "c": 9.023}, "sites": [["Hf", "2a", 0, 0, 0], ["Ga", "2b", 0, 0, 0.5], ["Ga", "4d", 0, 0.5, 0.25]], "relaxed_in": "r²SCAN", "starting_structure": "a measured one from the Crystallography Open Database"}, "ground_state": {"method": "r²SCAN", "program": "our DFT code", "energy_above_hull_meV_per_atom": 0, "magnetic_order": "none"}, "run_times": {"this_property": ["Our DFT code, r²SCAN single point with Bader charges (4 atoms, 3,200 k-points): 18 s on 4 vCPUs (AMD EPYC)."]}}